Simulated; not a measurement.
{"formula": "Ca5Ag6In", "space_group": "Immm", "property": "electric field gradients and quadrupole couplings", "method": {"name": "r²SCAN", "program": "dft", "known_error": "In our tests on 74 crystals, 83 quadrupole couplings of various elements lay typically 10% from the measured ones, and within 25% four times in five, though small ones can be far off."}, "notes": ["The gradients are for atoms at rest. Vzz is the tensor's principal value of largest size. A coupling is the size of eQVzz/h, for the isotope's tabulated quadrupole moment Q (Stone, IAEA, INDC(NDS)-0833, 2021). A site's number counts its element's sites in the structure's order.", "Spin–orbit coupling is left out, which can move the gradients at and beside In. In our tests it moved some heavy elements' by next to nothing, and Bi's in Bi₂Se₃ by over half."], "caution": "Some of these results are doubtful; see the notes after them.", "structure": {"cell": {"a": 5.124, "b": 7.34, "c": 15.281}, "sites": [["Ca", "2a", 0, 0, 0], ["Ca", "4i", 0, 0, 0.335], ["Ca", "4j", 0.5, 0, 0.1688], ["Ag", "4h", 0, 0.2428, 0.5], ["Ag", "8l", 0, 0.258, 0.1593], ["In", "2d", 0.5, 0, 0.5]], "relaxed_in": "r²SCAN", "starting_structure": "a calculated one from the Alexandria database"}, "values": {"sites": {"Ca1": {"Vzz_1e21_V_per_m2": 0.57, "asymmetry": 0.56, "isotope": "43Ca", "quadrupole_coupling_size_MHz": 0.567, "highest_NQR_line_MHz": 0.118}, "Ca2": {"Vzz_1e21_V_per_m2": -0.03}, "Ca3": {"Vzz_1e21_V_per_m2": 0.33, "asymmetry": 0.05, "isotope": "43Ca", "quadrupole_coupling_size_MHz": 0.326, "highest_NQR_line_MHz": 0.07}, "Ag1": {"Vzz_1e21_V_per_m2": 5.55, "asymmetry": 0.93}, "Ag2": {"Vzz_1e21_V_per_m2": -5.43, "asymmetry": 0.17}, "In": {"Vzz_1e21_V_per_m2": 2.53, "asymmetry": 0.49, "Vzz_axis": "along b", "isotope": "115In", "quadrupole_coupling_size_MHz": 47.3, "highest_NQR_line_MHz": 7.73}}}, "ground_state": {"method": "r²SCAN", "program": "dft", "energy_above_hull_meV_per_atom": 80, "magnetic_order": "none"}, "notes_on_the_results": {"notes": ["At In, a coarser mesh of k-points changes the gradient by 12%.", "By Löwdin's projections, In's p orbital along the axis of Vzz holds 0.88 electrons, and the two across it 0.94 each on average. These counts move charge from anions to cations, so they compare only between sites with like neighbours, and to about 0.03 electron. In our tests an imbalance of under 0.2 electron followed the gradient poorly.", "At Ca1, Ca2, Ca3, Ag1 and Ag2, a coarser mesh of k-points may change the gradient by up to a quarter, or by 0.04 × 10²¹ V/m² where it is small.", "At Ca2 the asymmetry comes out as 0.12, and 43Ca's coupling and highest NQR line as 0.032 and 0.007 MHz. Only Vzz is given as a value, and it shows only that the gradient is near zero, since in a metal so small a one may be mostly the k-mesh's noise.", "Where the asymmetry is near 1, Vzz's sign and axis say little.", "The remaining notes are on the crystal's structure and ground state.", "The crystal's relaxation began in space group C2/m with 12 atoms in the primitive cell, and ended within 0.03 Å of the higher symmetry of space group Immm."]}, "run_times": {"this_property": ["r²SCAN single point with electric field gradients, 2 runs (12 atoms): 13 s (320 k-points) and 33 s (648 k-points) on 16 vCPUs.", "r²SCAN single point (12 atoms, 320 k-points): 16 s on 16 vCPUs (AMD EPYC).", "Together these used 17 vCPU-minutes."]}}